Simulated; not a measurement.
{"formula": "BeO", "space_group": "P6_3mc", "property": "a dopant's or impurity's charge states, levels and formation energy", "of": {"defect": "Li on Be's site"}, "series": ["Guests on Be's site in BeO (P6_3mc)", "Li on Be's site in different crystals"], "results": {"r²SCAN": {"method": {"name": "r²SCAN supercell at one k-point, searched from several starting structures in PBEsol, corrected for its size, and set against HSE06's band edges, with the energies of the states that are stable or nearly so from a larger supercell of 224 atoms", "program": "VASP 6.6.1 for the supercells and the alignment of the band edges, and our DFT code for the host's permittivities, gap in HSE06 and competing phases, with our own scripts for the search, the relaxations and the size correction", "known_error": "As it's run here, 23 levels of single acceptors were 0.20 eV from measured ones on average, or 48% of their mean depth, and mostly too deep. It gave no value for 1 more, which may be the harder ones. The tests of the method as it's run here weren't blind: the calculation, and our rules for which values count, were refined after results on those cases had been seen, though nothing was fitted to them. With earlier builds and no larger supercell, a blind test missed our pass mark on 15 acceptors, whose depths were 0.20 eV from measured ones on average (75% of the mean depth), and mostly too large. Localised holes have come out as much as 0.8 eV too deep, which for Zn in Ga₂O₃ was 108% of the measured depth. Formation energies were checked only for 8 interstitial 3d metals in Si, and were 0.43 eV (16%) from measured ones on average, and mostly too low.", "formation_energies": "They are VASP's, all lowered by 0.03 eV, which is our DFT code's difference from it on single points at a charge of −1, each with its own elements. That is because VASP's PAW files here are lighter."}, "values": {"host_band_gap_in_HSE06_eV": 9.56, "stable_charges": [0, -1], "further_charges_may_be_stable": true, "transition_levels": [{"charges": "0/-1", "rests_on": "the carrier's orbital in the distorted cell without it, which avoids self-interaction", "above_valence_band_eV": 1.85, "below_conduction_band_eV": 7.71, "kind": "hole localised at the defect"}], "formation_energy_with_fermi_level_at_valence_band_top_eV": {"0": 1.69, "-1": 3.54}, "formation_energy_with_fermi_level_in_mid_gap_eV": -1.24, "growth_for_these_energies": {"favours_the_defect": "most", "chemical_potentials_from_elements_at_0_K_eV": {"Li": -2.45, "Be": -4.85}, "in_equilibrium_with": ["O₂ gas at 1000 K and 1 bar", "solid Li₂BeO₂ from our own calculations"]}, "unpaired_electrons": {"0": 1, "-1": 0}, "capture_of_a_carrier": {"charge_before": 0, "captures": "electron", "zero_phonon_line_eV": 7.71, "relaxation_energy_eV": 1.35, "mean_phonon_energy_meV": 107, "huang_rhys_factor": 12.6, "classical_barrier_to_nonradiative_capture_eV": 7.53, "emission_peak_if_radiative_eV": 6.37, "emission_width_at_300_K_eV": 0.91}}, "bader_charges": {"method": "Bader's partition of r²SCAN's density in our DFT code, on VASP's structures and spins, in units of e. They are usually much smaller than formal charges.", "by_the_cell's_charge": {"−1": {"guest": 0.87, "atom_that_it_replaces": 1.76, "nearest_neighbours": [{"element": "O", "count": 4, "mean_charge": -1.74, "in_the_perfect_crystal": -1.76}]}}}, "second_code": {"method": "Our DFT code repeated the stable states in r²SCAN as single points on VASP's structures and spins, with its own PAW files and its own energies of the elements. It then searched each for a lower electronic state, with the spin free and the atoms held. The structures, the band edges, any change in a larger supercell and any hydrogen-like estimate are taken from the first calculation, so those aren't checked. For a localised carrier only the closed shell at its structure was repeated, since its energy is taken from that.", "levels_above_valence_band": {"(0/−1)": {"VASP_eV": 1.85, "dft_eV": 1.83, "difference_as_percent_of_the_gap": -0.2}}, "formation_energy_from_the_elements_in_mid_gap": {"VASP_eV": 1.19, "dft_eV": 1.16, "difference_as_percent": -2.2}, "search_by_charge": {"−1": "It found no state more than 0.05 eV lower."}}}, "HSE06": {"method": {"name": "HSE06 supercell at one k-point, with the atoms relaxed from where r²SCAN left them after a search in PBEsol, and also from where the other hybrid did, and corrected for its size, with r²SCAN's changes of energy in a larger supercell of 224 atoms", "program": "Our DFT code, after the semilocal runs in VASP 6.6.1, with our own scripts for the search, the relaxations and the size correction", "known_error": "As it's run here, 22 levels of single acceptors were 0.12 eV from measured ones on average, or 29% of their mean depth. It gave no value for 2 more, which may be the harder ones. The tests of the method as it's run here weren't blind: the calculation, and our rules for which values count, were refined after results on those cases had been seen, though nothing was fitted to them. It usually binds a localised hole less deeply than the study in r²SCAN does."}, "values": {"host_band_gap_eV": 9.56, "stable_charges": [1, 0, -1], "further_charges_may_be_stable": true, "transition_levels": [{"charges": "+1/0", "above_valence_band_eV": 0.23, "below_conduction_band_eV": 9.33}, {"charges": "0/-1", "above_valence_band_eV": 0.81, "below_conduction_band_eV": 8.76}], "capture_of_a_carrier": {"charge_before": 0, "captures": "electron", "zero_phonon_line_eV": 8.76, "relaxation_energy_eV": 1.36, "mean_phonon_energy_meV": 106, "huang_rhys_factor": 12.9, "classical_barrier_to_nonradiative_capture_eV": 10.02, "emission_peak_if_radiative_eV": 7.4, "emission_width_at_300_K_eV": 0.91}}}, "DD-RSH-CAM": {"method": {"name": "DD-RSH-CAM supercell at one k-point, with the atoms relaxed from where r²SCAN left them after a search in PBEsol, and corrected for its size, with r²SCAN's changes of energy in a larger supercell of 224 atoms", "program": "Our DFT code, after the semilocal runs in VASP 6.6.1, with our own scripts for the search, the relaxations and the size correction", "known_error": "As it's run here, 20 levels of single acceptors were 0.53 eV from measured ones on average, or 122% of their mean depth, and mostly too deep. We count that as a miss. It gave no value for 4 more, which may be the harder ones. The tests of the method as it's run here weren't blind: the calculation, and our rules for which values count, were refined after results on those cases had been seen, though nothing was fitted to them. Localised holes have come out over 1 eV too deep, which for Li in MgO is over 150% of the measured depth."}, "values": {"host_band_gap_eV": 11.66, "stable_charges": [1, 0, -1], "further_charges_may_be_stable": true, "transition_levels": [{"charges": "+1/0", "above_valence_band_eV": 1.7, "below_conduction_band_eV": 9.96}, {"charges": "0/-1", "above_valence_band_eV": 2.35, "below_conduction_band_eV": 9.32}], "capture_of_a_carrier": {"charge_before": 0, "captures": "electron", "zero_phonon_line_eV": 9.32, "relaxation_energy_eV": 1.81, "mean_phonon_energy_meV": 104, "huang_rhys_factor": 17.4, "classical_barrier_to_nonradiative_capture_eV": 7.78, "emission_peak_if_radiative_eV": 7.51, "emission_width_at_300_K_eV": 1.04}}}}, "agreement": "The functionals r²SCAN, HSE06 and DD-RSH-CAM agree that this defect can turn negative (an acceptor level), but not on whether it can also turn positive (a donor level): in r²SCAN it is stable at a charge of 0 and −1; in HSE06 and DD-RSH-CAM at +1, 0 and −1. A level counts here however deep it is, and needn't dope the crystal. In r²SCAN a state at a disputed charge isn't counted, so that difference may not be real. Further charges may be stable in each. Of the levels that can be compared, (+1/0) differs most: HSE06 and DD-RSH-CAM put it 2% and 15% of the way up their gaps, and differ by 13% of the gap. These results aren't independent: the hybrids start from r²SCAN's structures and spins, or from each other's, and try no other charge, and r²SCAN takes HSE06's band edges.", "formation_energy_from_the_elements_in_mid_gap": {"about": "The guest comes from its element at 0 K, and any atom that it replaces returns to its own, so no compound limits their chemical potentials. The Fermi level is in the middle of HSE06's gap, and each method has its own lowest charge there. The elements have r²SCAN's structures and magnetic orders in each method, but for weak moments and moves worth under 0.05 eV, and any change that r²SCAN found in a larger supercell is added in each. Unless it's noted otherwise, the r²SCAN and rev-vdW-DF2 values are VASP's, shifted by our DFT code's difference from it on single points in r²SCAN. The HSE06 value comes from the same code and supercells as its levels, with no dispersion forces. The rev-vdW-DF2 value comes from single points in VASP on r²SCAN's structures and spins, at each charge within 0.5 eV of the lowest in r²SCAN. HSE06's and rev-vdW-DF2's formation energies haven't been checked against measurements.", "r²SCAN": {"program": "VASP, shifted towards our DFT code", "charge": -1, "energy_eV": 1.16}, "HSE06": {"program": "our DFT code", "charge": -1, "energy_eV": 1.05, "by_charge_with_fermi_level_at_valence_band_top_eV": {"+1": 4.79, "0": 5.03, "−1": 5.83}}, "rev-vdW-DF2": {"program": "VASP, shifted towards our DFT code", "charge": -1, "energy_eV": 1.21}, "agreement": {"on_the_sign": "they agree", "spread_eV": 0.16, "spread_as_percent_of_the_mean_size": 14}}, "explaining_quantities": {"about": "These are for the first supercell, and the charges that came out stable, except those whose energy is only an estimate. Each functional relaxes from the last one's structure, and stops once it's predicted to gain under 8 meV more (16 in r²SCAN, after its first step), so distances may be a few hundredths of an Å off its own minimum, or still the last one's. One k-point can split bonds that should be equal, by as much as 6% for a soft centre in a narrow gap, and so a splitting of that size doesn't show a real distortion. A guest's move off its site may be false too. Orbitals are Kohn–Sham ones at the supercell's one k-point, which misses the band edges, and count from that functional's own valence-band top with no correction for the cell's charge, so they aren't transition levels. The nearest atoms needn't all be bonded.", "host_band_edges_on_r²SCAN's_structure_with_the_mean_potentials_aligned": {"r²SCAN": {"valence_band_top_eV": 0.0, "conduction_band_bottom_eV": 8.57}, "HSE06": {"valence_band_top_eV": -0.89, "conduction_band_bottom_eV": 8.67}}, "host_static_permittivity_in_r²SCAN_principal_values": [6.7, 6.7, 7.5], "r²SCAN": {"moments_and_shares": "within VASP's atomic spheres", "nearest_atoms_of_the_replaced_atom_Å": {"O": [1.64, 1.64, 1.64, 1.65]}, "by_charge": {"0": {"nearest_atoms_Å": {"O": [1.77, 1.77, 1.78, 1.97]}, "guest_off_its_site_Å": 0.09, "largest_move_of_a_host_atom_Å": 0.25, "percent_of_the_trapped_carrier_on_the_guest": 4}, "-1": {"no_atom_moved_in_this_functional": true, "nearest_atoms_Å": {"O": [1.81, 1.81, 1.81, 1.82]}, "guest_off_its_site_Å": 0.01, "largest_move_of_a_host_atom_Å": 0.17, "the_cell's_moment_μB": 0, "highest_filled_orbital": {"eV": 0.28, "percent_on_the_guest": 3}, "lowest_empty_orbital": {"eV": 9.18, "percent_on_the_guest": 0}}}}, "HSE06": {"moments_and_shares": "Hirshfeld's and Voronoi's, in our DFT code", "nearest_atoms_of_the_replaced_atom_Å": {"O": [1.64, 1.64, 1.64, 1.65]}, "by_charge": {"+1": {"nearest_atoms_Å": {"O": [1.73, 1.76, 1.93, 2.03]}, "guest_off_its_site_Å": 0.13, "largest_move_of_a_host_atom_Å": 0.28, "the_cell's_moment_μB": 2, "moment_on_the_guest_μB": 0.03, "highest_filled_orbital": {"eV": -0.19, "percent_on_the_guest": 2}, "lowest_empty_orbital": {"eV": 1.07, "percent_on_the_guest": 5}}, "0": {"nearest_atoms_Å": {"O": [1.77, 1.77, 1.78, 2.01]}, "guest_off_its_site_Å": 0.1, "largest_move_of_a_host_atom_Å": 0.27, "the_cell's_moment_μB": 1, "moment_on_the_guest_μB": 0.01, "highest_filled_orbital": {"eV": -0.02, "percent_on_the_guest": 3}, "lowest_empty_orbital": {"eV": 1.39, "percent_on_the_guest": 4}}, "-1": {"nearest_atoms_Å": {"O": [1.8, 1.8, 1.81, 1.82]}, "guest_off_its_site_Å": 0.01, "largest_move_of_a_host_atom_Å": 0.17, "the_cell's_moment_μB": 0, "highest_filled_orbital": {"eV": 0.17, "percent_on_the_guest": 3}, "lowest_empty_orbital": {"eV": 10.17, "percent_on_the_guest": 1}}}}, "DD-RSH-CAM": {"moments_and_shares": "Hirshfeld's and Voronoi's, in our DFT code", "nearest_atoms_of_the_replaced_atom_Å": {"O": [1.64, 1.64, 1.64, 1.65]}, "by_charge": {"+1": {"nearest_atoms_Å": {"O": [1.72, 1.72, 1.97, 2.07]}, "guest_off_its_site_Å": 0.18, "largest_move_of_a_host_atom_Å": 0.29, "the_cell's_moment_μB": 2, "moment_on_the_guest_μB": 0.03, "highest_filled_orbital": {"eV": -0.23, "percent_on_the_guest": 1}, "lowest_empty_orbital": {"eV": 4.18, "percent_on_the_guest": 8}}, "0": {"nearest_atoms_Å": {"O": [1.76, 1.76, 1.78, 2.07]}, "guest_off_its_site_Å": 0.15, "largest_move_of_a_host_atom_Å": 0.28, "the_cell's_moment_μB": 1, "moment_on_the_guest_μB": 0.01, "highest_filled_orbital": {"eV": -0.11, "percent_on_the_guest": 2}, "lowest_empty_orbital": {"eV": 4.75, "percent_on_the_guest": 6}}, "-1": {"nearest_atoms_Å": {"O": [1.81, 1.81, 1.81, 1.83]}, "guest_off_its_site_Å": 0.01, "largest_move_of_a_host_atom_Å": 0.18, "the_cell's_moment_μB": 0, "highest_filled_orbital": {"eV": 0.11, "percent_on_the_guest": 2}, "lowest_empty_orbital": {"eV": 12.32, "percent_on_the_guest": 1}}}}}, "structure": {"host": {"relaxed_in": "r²SCAN", "relaxed_by": "our DFT code", "cell": {"a": 2.691, "c": 4.371}, "sites": [["Be", "2b", "1/3", "2/3", 0], ["O", "2b", "1/3", "2/3", 0.3777]], "starting_structure": "a measured one from the Crystallography Open Database"}, "defect_in_r²SCAN": {"supercell_vectors_Å": [[6.727, 6.991, 0.0], [-2.691, 9.321, 0.0], [4.036, 2.33, 8.741]], "the_16_nearest_atoms_from_the_guest_by_charge_Å": {"0": [["O", 1.48, -0.76, -0.59], ["O", -1.49, -0.76, -0.59], ["O", 0.0, 0.1, 1.78], ["O", 0.0, 1.87, -0.61], ["Be", 1.36, -2.24, -0.01], ["Be", -1.37, -2.24, -0.01], ["Be", 1.33, -0.68, 2.19], ["Be", -1.34, -0.68, 2.19], ["Be", 1.37, -0.71, -2.17], ["Be", -1.38, -0.71, -2.17], ["O", 0.0, 0.09, -2.69], ["Be", 2.7, 0.05, -0.01], ["Be", -2.71, 0.06, -0.01], ["Be", 0.0, 1.62, 2.22], ["Be", 0.0, 1.65, -2.31], ["Be", 1.44, 2.45, 0.05]], "-1": [["O", 0.0, 1.71, -0.57], ["O", -1.48, -0.86, -0.57], ["O", 1.48, -0.86, -0.57], ["O", 0.0, 0.0, 1.82], ["Be", -1.36, -0.79, -2.15], ["Be", 0.0, 1.57, -2.15], ["Be", 1.36, -0.79, -2.15], ["O", 0.0, 0.0, -2.68], ["Be", 1.33, 2.34, 0.0], ["Be", 1.33, -0.77, 2.21], ["Be", -1.33, -0.77, 2.21], ["Be", 0.0, 1.54, 2.21], ["Be", 1.36, -2.32, 0.0], ["Be", -2.69, -0.01, 0.0], ["Be", 2.69, -0.02, 0.0], ["Be", -1.33, 2.34, 0.0]]}}}, "notes": {"on all the methods": ["Charges from +1 to −1 were calculated, in a supercell of 104 atoms whose images lie 9.7 Å apart. There, at one mean-value k-point, away from Γ, VASP relaxed 20 defect structures with PBEsol, and then, with r²SCAN, the best at each charge that the defect held. A relaxation stops, often at its first step in the second functional, once it is predicted to gain under 4 meV more in the first or 8 meV in the second (16 after its first step), and that gain is counted. One that runs out of steps may have up to 50 meV left. The size correction (after Kumagai and Oba) uses a static permittivity of 6.7 to 7.5 by axis. Of the structures in PBEsol, 8 began from random distortions, at charges of +1 and −1. Where PBEsol left other forms near the best there, the lowest few were relaxed in r²SCAN too. That stage found no clearly lower state that is counted.", "Only the nearest neighbours are listed, so longer bonds may be left out.", "Every value leaves out spin–orbit coupling, which in r²SCAN hardly changes the host's gap.", "The host was relaxed with its symmetry kept. On a coarser k-mesh that both codes took, VASP's gap with the supercell's PAW files differs from our DFT code's in HSE06 by +0.000 eV (+0.0%), and in DD-RSH-CAM by −0.006 eV (−0.1%).", "DD-RSH-CAM's share of exact exchange comes from the electronic permittivity in r²SCAN, and wasn't made self-consistent. Fitted to the screening in the random-phase approximation on r²SCAN's bands, its inverse range is 1.55 Å⁻¹.", "The search can still miss a lower structure. In 91 settled defects of a random sample, twelve further random starting structures at each charge that they held lowered the least energy at some Fermi level by over 0.1 eV in 11, in r²SCAN's first supercell. The median of those falls was 0.4 eV (17% of the gap), and the largest 1.9 eV. Counting unstable charges too, 27 of 424 states fell by over 0.1 eV. This record's values include no such further random structures.", "To scale any error here, 0.1 eV is 1% of this crystal's gap in HSE06. The tests and other runs of ours that the methods' notes cite mostly used earlier builds of the programs."], "on r²SCAN": ["Aligned by the mean electrostatic potential, HSE06's valence-band top lies 0.89 eV below r²SCAN's, and its conduction-band bottom 0.10 eV above r²SCAN's, whose gap is 8.57 eV with the supercell's settings. Unless it is said below, a deep level stays put while those edges move, so its depth changes by that edge's shift.", "With r²SCAN, VASP also relaxed the states that are stable or nearly so in a larger supercell, of 224 atoms whose images lie 12.5 Å apart, and corrected them likewise. That changed their energies by +0.03 eV at 0 with the hole trapped and −0.04 eV at −1. The results include those changes, while the structures and the relaxation that follows a capture are the first cell's. Any other charge takes the change of the nearest one that was repeated without a trapped carrier. Counting from the valence-band top, the first cell alone gave (0/−1) at 1.92 eV.", "At the level (0/−1) the hole is localised on a single O (one with 3 Be and 1 Li neighbours). Its energy is taken from the orbital that it empties, in the distorted cell with that orbital filled, since r²SCAN would spread it out, and moves with the valence-band top from r²SCAN to HSE06. It isn't known whether the defect can turn positive, since no starting structure put a second hole into the first one's distortion.", "At a charge of −1, it has 4 O at 1.81 Å, where Be had 4 O at 1.64 Å. At a charge of 0 the defect has the localised hole. 74% of its orbital is on one O, with 6% on another O nearby. The first O's 3 bonds to Be, of 1.58 Å, lengthen by 0.11 Å, and its bond to Li, of 1.81 Å, lengthens by 0.17 Å.", "At a charge of 0 the defect can capture an electron from the conduction-band bottom, which frees 7.71 eV. The atoms then move, by 0.9 amu^½ Å in mass-weighted distance, and give 1.35 eV to phonons, so the emission peaks at 6.37 eV. Of that relaxation, 0.41 eV is the correction for the cell's size, mostly for the ions' polarisation beyond it. The motion and its forces are only those within the cell. By the forces that set off that motion, the phonons' mean energy is 107 meV, and so the Huang–Rhys factor is 13. That makes the band 0.89 eV wide at half its height in the cold, and 0.91 eV at 300 K. The two states' parabolas cross 7.5 eV up, which is the classical barrier to capture without light. Any error in HSE06's gap passes into these energies. Stiff modes rule the phonons' mean energy, so the Huang–Rhys factor is a lower bound. In our tests of an earlier version of this method in GaN, emission peaks were 0.15 to 0.9 eV too low, or 4 to 26% of its gap.", "These further numbers aren't settled. A state at a charge of +1 isn't counted, since this method can't put a further, loosely held hole on the same footing as the trapped first one. If it is counted, then by r²SCAN's own states, at +1, 0 and −1, without the trapped one, (+1/0) lies 0.66 eV above the valence-band top.", "By this method a hole also traps itself in the perfect crystal, by 0.62 eV, so no more than the rest of its depth binds it to the defect.", "O₂ is taken as no richer than at 1000 K and 1 bar, and all else is at 0 K. With the Fermi level less than 6.02 eV below the conduction-band bottom its energy is below zero, so it would form until it had pushed the Fermi level back.", "HSE06 often makes so wide a gap too narrow, by a few tenths of an eV or, in the widest, by over 2 eV, so levels may lie further from one edge or both than is given, and one just inside the true gap may be missed. The edges' error also passes into the formation energies of charged states, and of those with a shallow or localised carrier.", "The chemical potentials rest on energies at 0 K in r²SCAN, by our DFT code, of the elements, the host and any competing phases, each relaxed within its symmetry and searched for lower magnetic states in small cells. Those phases were picked from lists of known and predicted crystals by earlier calculations and learned potentials' estimates, so one may have been missed. Unmeasured cells that seem to be only the host with a little of the guest weren't counted.", "The potentials depend on a compound of which our lists have no measured structure. If it isn't really so stable, the defect would usually cost less."], "on HSE06": ["Our DFT code then relaxed the perfect cell and five of the defect's structures in HSE06, on the same lattice. The perfect cell's atoms hardly moved. The valence-band top and the gap of 9.56 eV are HSE06's by our DFT code for the crystal's own cell, whose atoms were relaxed likewise, but on a k-mesh and with its symmetry kept. That hardly changed the gap.", "At each structure's end our DFT code searched for a lower electronic state, with the net spin free. The atoms were held in that search, so it can miss a state that is lower only once they have moved. For the states that count it found none more than 0.03 eV lower.", "At a charge of 0 the defect was also relaxed from the structure and spin that it has in DD-RSH-CAM, which gave no clearly lower state that it holds tightly.", "With r²SCAN, VASP also relaxed the states that are stable or nearly so in a larger supercell, of 224 atoms whose images lie 12.5 Å apart, and corrected them likewise. That changed their energies by +0.03 eV at 0 and −0.04 eV at −1. HSE06 wasn't run in that cell, and its energies at those charges are given the same changes. Any other charge takes the change of the nearest one that was repeated without a trapped carrier. Where its own hole is spread and not trapped, that state takes the change of the one without it.", "As the Fermi level rises through the gap, the defect's charge goes from +1 to 0, then −1. (+1/0) lies 0.23 eV above the valence-band top and 9.33 eV below the conduction-band bottom. (0/−1) lies 0.81 eV above the valence-band top and 8.76 eV below the conduction-band bottom.", "Counting from the valence-band top, the study from r²SCAN's energies, in the same gap, has (0/−1) at 1.85 eV. That study's energy at a charge of 0 isn't plain r²SCAN's, whose self-interaction tends to spread a carrier. The trapped hole's energy is taken from its orbital, as calculated in the same structure without that carrier.", "At a charge of −1, it has 4 O at 1.81 Å, where Be had 4 O at 1.64 Å. At a charge of 0, with one unpaired electron and 68% of the atoms' spin on one O, it has 4 O at 1.77 to 2.01 Å, where Be had 4 O at 1.64 Å. At a charge of +1, with two unpaired electrons and 66% of the atoms' spin on two O, it has 4 O at 1.73 to 2.03 Å, where Be had 4 O at 1.64 Å.", "The defect's own relaxation in HSE06 gained 0.40 eV at +1, 0.01 eV at 0 and 0.00 eV at −1. With self-interaction taken out, the study in r²SCAN traps a hole 1.85 eV from the valence-band top, at a charge of 0. Methods can differ by half an eV or more on such a carrier, even on one structure.", "At a charge of 0 the defect can capture an electron from the conduction-band bottom, which frees 8.76 eV. The atoms then move, by 0.9 amu^½ Å in mass-weighted distance, and give 1.36 eV to phonons, so the emission peaks at 7.40 eV. Of that relaxation, 0.43 eV is the correction for the cell's size, mostly for the ions' polarisation beyond it. The motion and its forces are only those within the cell. By the forces that set off that motion, the phonons' mean energy is 106 meV, and so the Huang–Rhys factor is 13. That makes the band 0.89 eV wide at half its height in the cold, and 0.91 eV at 300 K. The two states' parabolas cross 10.0 eV up, which is the classical barrier to capture without light. Any error in HSE06's gap passes into these energies. Stiff modes rule the phonons' mean energy, so the Huang–Rhys factor is a lower bound. This hybrid's light, as it's calculated here, wasn't checked against measurement.", "No starting structure put a second hole into the first one's distortion, so a state with two may lie lower than any here, which would deepen its level or add one.", "HSE06 often makes so wide a gap too narrow, by a few tenths of an eV or, in the widest, by over 2 eV, so levels may lie further from one edge or both than is given, and one just inside the true gap may be missed.", "The search can miss holes that are trapped on separate anions, and the hybrid was given a further start for them only where its notes say so, on one choice of atoms. So a state with several holes may lie lower than any here, by some tenths of an eV or more, which would move or add levels on the valence band's side."], "on DD-RSH-CAM": ["Our DFT code then relaxed the perfect cell and four of the defect's structures in DD-RSH-CAM, on the same lattice. The perfect cell's atoms hardly moved. The valence-band top and the gap of 11.66 eV are DD-RSH-CAM's by our DFT code for the crystal's own cell, whose atoms were relaxed likewise, but on a k-mesh and with its symmetry kept. That narrowed the gap by 0.01 eV. DD-RSH-CAM's share of exact exchange falls from 100% at short range to 34% at long range, which is the inverse of the crystal's electronic permittivity, and is half way between at 0.3 Å.", "At each structure's end our DFT code searched for a lower electronic state, with the net spin free. The atoms were held in that search, so it can miss a state that is lower only once they have moved. For the states that count it found none more than 0.03 eV lower.", "With r²SCAN, VASP also relaxed the states that are stable or nearly so in a larger supercell, of 224 atoms whose images lie 12.5 Å apart, and corrected them likewise. That changed their energies by +0.03 eV at 0 and −0.04 eV at −1. DD-RSH-CAM wasn't run in that cell, and its energies at those charges are given the same changes. Any other charge takes the change of the nearest one that was repeated without a trapped carrier. Where its own hole is spread and not trapped, that state takes the change of the one without it.", "As the Fermi level rises through the gap, the defect's charge goes from +1 to 0, then −1. (+1/0) lies 1.70 eV above the valence-band top and 9.96 eV below the conduction-band bottom. (0/−1) lies 2.35 eV above the valence-band top and 9.32 eV below the conduction-band bottom.", "Counting from the valence-band top, the study from r²SCAN's energies, in HSE06's gap of 9.6 eV, has (0/−1) at 1.85 eV. That puts (0/−1) 7.71 eV below HSE06's conduction-band bottom. That study's energy at a charge of 0 isn't plain r²SCAN's, whose self-interaction tends to spread a carrier. The trapped hole's energy is taken from its orbital, as calculated in the same structure without that carrier.", "At a charge of −1, it has 4 O at 1.82 Å, where Be had 4 O at 1.64 Å. At a charge of 0, with one unpaired electron and 82% of the atoms' spin on one O, it has 4 O at 1.76 to 2.07 Å, where Be had 4 O at 1.64 Å. At a charge of +1, with two unpaired electrons and 81% of the atoms' spin on two O, it has 4 O at 1.72 to 2.07 Å, where Be had 4 O at 1.64 Å.", "The defect's own relaxation in DD-RSH-CAM gained 1.50 eV at +1, 0.82 eV at 0 and 0.01 eV at −1. With self-interaction taken out, the study in r²SCAN traps a hole 1.85 eV from the valence-band top, at a charge of 0. Methods can differ by half an eV or more on such a carrier, even on one structure.", "At a charge of 0 the defect can capture an electron from the conduction-band bottom, which frees 9.32 eV. The atoms then move, by 1.1 amu^½ Å in mass-weighted distance, and give 1.81 eV to phonons, so the emission peaks at 7.51 eV. Of that relaxation, 0.45 eV is the correction for the cell's size, mostly for the ions' polarisation beyond it. The motion and its forces are only those within the cell. By the forces that set off that motion, the phonons' mean energy is 104 meV, and so the Huang–Rhys factor is 17. That makes the band 1.02 eV wide at half its height in the cold, and 1.04 eV at 300 K. The two states' parabolas cross 7.8 eV up, which is the classical barrier to capture without light. Any error in DD-RSH-CAM's gap passes into these energies. Stiff modes rule the phonons' mean energy, so the Huang–Rhys factor is a lower bound. This hybrid's light, as it's calculated here, wasn't checked against measurement.", "No starting structure put a second hole into the first one's distortion, so a state with two may lie lower than any here, which would deepen its level or add one.", "In our tests on oxides of Zn, Cd or main-group metals, DD-RSH-CAM's gap was usually wider than the measured one, in nine of them by 0.7 eV on average. So this gap may be too wide, and levels may lie nearer one edge or both than is given.", "The search can miss holes that are trapped on separate anions, and the hybrid was given a further start for them only where its notes say so, on one choice of atoms. So a state with several holes may lie lower than any here, by some tenths of an eV or more, which would move or add levels on the valence band's side."]}, "run_times": ["HSE06 single point, with a search for lower states, in our DFT code, 2 runs (104 atoms): 79 to 123 s each on 8 vCPUs (AMD EPYC).", "HSE06 relaxation, with a search for lower states, in our DFT code, 6 runs (104 atoms): 61 to 2,120 s each on 8 vCPUs (AMD EPYC, Intel Xeon).", "HSE06 band edges of the host in our DFT code, 2 runs (4 atoms): 5 to 6 s each on 16 vCPUs (AMD EPYC).", "HSE06 relaxation of the host's own cell in our DFT code (4 atoms): 7 s on 8 vCPUs (AMD EPYC).", "DD-RSH-CAM single point, with a search for lower states, in our DFT code, 2 runs (104 atoms): 210 to 230 s each on 8 vCPUs (AMD EPYC, Intel Xeon).", "DD-RSH-CAM relaxation, with a search for lower states, in our DFT code, 5 runs (104 atoms): 119 to 2,145 s each on 8 vCPUs (AMD EPYC, Intel Xeon).", "DD-RSH-CAM band edges of the host in our DFT code (4 atoms): 6 s on 16 vCPUs (AMD EPYC).", "DD-RSH-CAM relaxation of the host's own cell in our DFT code (4 atoms): 14 s on 8 vCPUs (AMD EPYC).", "DD-RSH-CAM band edges of the host in our DFT code (4 atoms): 28 s on 8 vCPUs (Intel Xeon).", "HSE06 single point of a reference in our DFT code, 2 runs (1 to 2 atoms): 10 s each on 8 vCPUs (AMD EPYC).", "r²SCAN single point, with a search for lower states, in our DFT code, 3 runs (104 atoms): 44 to 68 s each on 8 vCPUs (AMD EPYC, Intel Xeon).", "r²SCAN single point of a reference in our DFT code, 2 runs (1 to 2 atoms): 3 s each on 8 vCPUs (AMD EPYC)."]}